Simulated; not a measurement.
{"formula": "GdY3O6", "space_group": "C2", "property": "piezoelectric response", "method": {"name": "r²SCAN, from the Berry phases and stresses of strained cells, the Born charges and the vibrations at Γ, at 0 K, with those charges from Berry phases, and with the electronic permittivity in HSE06, in its magnetic order", "program": "dft", "known_error": "In our tests of r²SCAN on three crystals like wurtzite, d₃₃ was 2 to 20% from the measured one, and a soft crystal's coefficients, or those whose electrons' and atoms' parts largely cancel, can be much further off; none of those tests was on a magnet."}, "notes": ["Perturbation theory here doesn't take r²SCAN with spin, so the electronic permittivity, on which k² and g rest in part, is HSE06's. In our tests HSE06's electronic permittivity was 5% below the measured one in MnO, and 7 to 25% below PBEsol+U's in four oxides.", "The coefficients are the independent ones of one domain, in Voigt's notation, with x along a and y in the plane of a and b. e is for a held strain, and d for a free crystal.", "The remaining notes are on the crystal's structure and ground state.", "The gap in r²SCAN is typically 20 to 30% too narrow, by our tests.", "r²SCAN can choose the wrong magnetic order, or give one to a crystal that really has none."], "caution": "Some of these results are doubtful; see the notes after them.", "values": {"largest_longitudinal_e_C_per_m2": 0.04, "largest_longitudinal_d_pC_per_N": 0.2, "largest_shear_d_pC_per_N": 0.2, "size_of_hydrostatic_d_pC_per_N": 0.2, "largest_longitudinal_g_mV_m_per_N": 1.5, "largest_thickness_coupling_k2_percent": 0.0, "largest_shear_thickness_coupling_k2_percent": 0.0, "largest_clamped_film_e31f_C_per_m2": 0.01, "largest_harvesting_figure_GPa": 0.0, "e_C_per_m2": {"e14": 0.0, "e16": 0.01, "e21": 0.03, "e22": 0.04, "e23": 0.03, "e25": 0.0, "e34": 0.02, "e36": 0.0}, "d_pC_per_N": {"d14": 0.0, "d16": 0.1, "d21": 0.0, "d22": 0.2, "d23": 0.0, "d25": 0.0, "d34": 0.2, "d36": 0.0}, "elastic_constants_GPa": {"C11": 237, "C12": 112, "C13": 92.7, "C22": 219, "C23": 112, "C33": 237, "C44": 72.3, "C55": 53.4, "C66": 72.2, "C15": 0.3, "C25": 0.1, "C35": 0.4, "C46": -0.2}}, "structure": {"cell": {"a": 15.073, "b": 10.658, "c": 10.653, "beta": 134.97}, "sites": [["Gd", "2a", 0, 0, 0], ["Gd", "2a", 0, 0.4985, 0], ["Gd", "4c", 0.0322, 0.7174, 0.7814], ["Y", "2b", 0, 0.4344, 0.5], ["Y", "2b", 0, 0.9358, 0.5], ["Y", "4c", 0.0329, 0.2174, 0.2837], ["Y", "4c", 0.2478, 0.2166, 0.7483], ["Y", "4c", 0.2498, 0.218, 0.2498], ["Y", "4c", 0.2496, 0.4673, 0.9665], ["Y", "4c", 0.2496, 0.9673, 0.5318], ["O", "4c", 0.1084, 0.0876, 0.5098], ["O", "4c", 0.1103, 0.3457, 0.2104], ["O", "4c", 0.1109, 0.5866, 0.707], ["O", "4c", 0.1127, 0.8467, 0.0149], ["O", "4c", 0.1189, 0.3163, 0.7594], ["O", "4c", 0.1211, 0.1202, 0.9787], ["O", "4c", 0.121, 0.8177, 0.4821], ["O", "4c", 0.1232, 0.6188, 0.264], ["O", "4c", 0.1518, 0.3579, 0.5221], ["O", "4c", 0.1528, 0.0782, 0.2837], ["O", "4c", 0.1523, 0.8598, 0.7815], ["O", "4c", 0.1534, 0.5764, 0.0231]], "relaxed_in": "r²SCAN", "starting_structure": "a guess, made by putting other elements into another crystal's structure, and relaxing or resizing it with learned potentials"}, "ground_state": {"method": "r²SCAN", "program": "dft", "energy_above_hull_meV_per_atom": 1, "magnetic_order": "ferrimagnetic", "kind_of_order_is_decided_in_this_method": false}, "notes_on_the_results": {"notes": ["The longitudinal e is largest in size along b, at +0.04 C/m². Of that, 0.00 comes from the electrons with the atoms held, and +0.04 from the atoms' shifts.", "A plate's most nearly longitudinal thickness vibration has a coupling k² of under 0.1%, however the plate is cut. A shear thickness vibration's k² is under 0.1% in any cut.", "In a film that its substrate holds in the plane, the transverse coefficient e₃₁,f, which is the charge on its faces for a stretch in the plane, is up to 0.01 C/m² in size, with the film's normal along (x, y, z) = (0.61, 0.79, −0.08). The harvesting figure e₃₁,f²/ε is under 0.1 GPa.", "In size, the largest longitudinal d is 0.2 pC/N, along b. The largest voltage coefficient g of a plate with electrodes on its faces, which is d over the free crystal's permittivity, both along its normal, is 1.5 mV m/N, along b. The largest shear coefficient of any cut is 0.2 pC/N in size, with the field along (x, y, z) = (0.07, 0.00, 1.00), and the shear in a plane that contains the field. The hydrostatic coefficient, which is the polarisation that an equal pressure on all sides gives, is 0.2 pC/N in size. For a field along the polar axis, in whichever sense gives the larger result, the least of the three principal strain coefficients is 0.0 pC/N. That is no further from zero than its error of 0.8 pC/N, so its sign isn't settled.", "No total e here reaches 0.1 C/m², and two programs' values can differ by 0.02 C/m², so e and the figures that follow from it are rough.", "For comparison, the crystal was relaxed again and calculated wholly in PBEsol. Its volume there is 2.0% smaller. That gives a largest longitudinal e of 0.04 C/m² and d of 0.2 pC/N. That relaxation, and any run in PBEsol with phonons or Berry phases, count in this record's times, but not in its values.", "The remaining notes are on the crystal's structure and ground state.", "The magnetic order is undecided, since the lowest states are too close to rank with confidence. Its opposed Gd moments are equal, as in an antiferromagnet, and it counts as ferrimagnetic only because no symmetry relates their sites."]}, "run_times": {"this_property": ["r²SCAN finite-difference Γ-point phonons with their ground state (40 atoms, 24 k-points, spin-polarised): 1.9 h on 16 vCPUs (AMD EPYC).", "r²SCAN single point with Berry-phase polarisation, 130 runs (40 atoms, 3×3×3 k-mesh, spin-polarised): 3.7 to 11 min each on 16 vCPUs (AMD EPYC), summing to 13 h.", "HSE06 single point (40 atoms, 4 k-points, spin-polarised): 73 s on 16 vCPUs (AMD EPYC).", "HSE06 DFPT permittivity and Born charges with their ground state (40 atoms, 4 k-points, spin-polarised): 29 min on 32 vCPUs (AMD EPYC).", "PBEsol single point, 2 runs (40 atoms, spin-polarised): 26 s (24 k-points) and 62 s (4×4×4 k-mesh) on 16 vCPUs (AMD EPYC).", "PBEsol relaxation (40 atoms, 24 k-points, spin-polarised, 6 steps): 54 s on 16 vCPUs (AMD EPYC).", "PBEsol single point with band energies, 2 runs (40 atoms, 4×4×4 k-mesh, spin-polarised): 1.7 min (bands at 30 k-points) and 2.3 min (bands at 69 k-points) on 16 vCPUs (AMD EPYC).", "PBEsol DFPT Γ-point phonons, permittivity and Born charges with their ground state (40 atoms, 24 k-points, 64-point k-mesh for the field's response in a reduced basis, spin-polarised): 3.0 h on 16 vCPUs (AMD EPYC).", "PBEsol single point with Berry-phase polarisation, 9 runs (40 atoms, 3×3×3 k-mesh, spin-polarised): 3.1 to 5.8 min each on 16 vCPUs (AMD EPYC), summing to 39 min.", "Together these used 315 vCPU-hours."]}}